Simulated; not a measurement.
{"formula": "PtSe2", "space_group": "P-3m1", "property": "relaxed structure and ground state", "method": {"name": "PBEsol", "program": "VASP 6.6.1", "in_general": "The crystal is relaxed with density functional theory in VASP, a plane-wave PAW code, using PBEsol, a GGA functional, with spin. DFT starts from a learned potential's guess (PET-MAD or PET-OMat) where that lies near the starting structure, and from the starting structure too where the guess goes far. A few collinear magnetic orders are tried wherever a moment survives, and the relaxation keeps the starting symmetry unless such an order lowers it. All this is at 0 K, for perfectly ordered crystals, without zero-point energy, spin–orbit coupling, a Hubbard U or long-range dispersion forces. VASP gives the energies, forces and stresses, and our own optimiser moves the atoms and the cell, with the stress corrected for the finite cutoff."}, "values": {"volume_Å3_per_atom": 19.83, "density_g_per_cm3": 9.86, "formation_energy_eV_per_atom": -0.41, "band_gap_eV": 0.0, "magnetic_order": "none"}, "structure": {"cell": {"a": 3.763, "c": 4.85}, "sites": [["Pt", "1a", 0, 0, 0], ["Se", "2d", "1/3", "2/3", 0.2615]], "relaxed_in": "PBEsol", "starting_structure": "a measured one from the Crystallography Open Database", "before_relaxation": {"space_group": "P-3m1", "cell": {"a": 3.731, "c": 5.072}, "sites": [["Pt", "1a", 0, 0, 0], ["Se", "2d", "1/3", "2/3", 0.25]]}}, "measured": ["Measured at an unlisted temperature: a = 3.731 Å and c = 5.072 Å (Zeitschrift für Physikalische Chemie, Abteilung B: Chemie der Elementarprozesse, Aufbau der Materie 2, 349, 1929; COD 1539198). Cells that old were often given in kX units, and so may be 0.2% too short. The relaxed volume is 2.7% smaller. In the measured cell, the relaxed fractional coordinates put every atom within 0.06 Å of its measured place."], "notes_on_the_results": {"notes": ["Relaxed PtSe₂: space group P-3m1, 3 atoms in the primitive cell, 19.83 Å³ per atom, 9.86 g/cm³", "Neighbours: Pt has 6 Se at 2.52 Å [PtSe₆ octahedron, angles 83 to 97°]. Se has 3 Pt at 2.52 Å. The shortest Pt–Pt distance is 3.76 Å.", "The strongest bonds, judged by their lengths, form layers, and the shortest contact between those is Se–Se at 3.17 Å.", "Formation energy: −0.410 eV per atom, from fcc Pt (space group Fm-3m) and trigonal Se (space group P3_121).", "Magnetism: no moments. No lower state came from starting with parallel spins.", "Band gap (PBEsol): none, so it is a metal. Its electrons could fill whole bands, but these overlap the next by at least 0.89 eV. The density of states at the Fermi level, averaged over about 0.1 eV, is 0.26 per eV per atom."]}, "run_times": {"this_calculation": ["VASP, PBEsol single point, 3 runs (3 atoms, light settings): from 10 s (525 k-points) to 13 s (525 k-points, spin-polarised) on 16 vCPUs (Intel Xeon), summing to 34 s.", "The learned potential PET-OMat, finite-difference Hessian to precondition DFT's relaxation, 3 runs (3 atoms): 9 to 10 s each on 4 vCPUs (AMD EPYC), summing to 29 s.", "VASP, PBEsol relaxation, 3 runs (3 atoms): from 44 s (144 k-points, 8 steps) to 46 s (2,112 k-points, 3 steps) on 16 vCPUs, summing to 2.2 min.", "VASP, PBEsol single point with band energies (3 atoms, 864 k-points, bands at 227 k-points): 26 s on 16 vCPUs (Intel Xeon).", "Together these used 54 vCPU-minutes."]}}